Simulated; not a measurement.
{"material": "amorphous W₆₂Zr₂₁N₁₇", "family": "amorphous metals", "design": {"base": "W", "second": "Zr", "second_percent": 21, "third": "N", "third_percent": 17, "fourth": null, "fourth_percent": 0}, "nominal_atomic_percent": {"N": 17.0, "W": 62.0, "Zr": 21.0}, "method": "One cell of this glass, which learned potentials quenched from the melt and DFT then relaxed. One cell's values scatter about the glass's. Where there is nitrogen, springs keep its atoms from pairing while a cell is hot, so a real melt might lose that nitrogen as gas. So fast a quench leaves more disorder than a real glass has, and the composition may really crystallise or unmix. VASP then calculated the cells in r²SCAN at one k-point, without spin. A cell counts as relaxed if no force is over 0.15 eV/Å. A learned potential proposes how the ions follow a strain, and directions in which it slides are pinned. That can leave one cell's modulus a fifth too high. The moduli are Voigt's averages, an upper bound. Neighbours are counted within the mean of their solid-angle shells (but within 0.4 Å of the sum of their covalent radii for a pair with N), and their means are over the atoms. The mean bond length averages each kind of bond's median. The formation energy is from the elements' crystals and molecules, whose runs had their own cutoff and k-meshes, with no correction.", "check_against_measurements": {"summary": "Against measurements on amorphous metals, this method's mean error, and its root-mean-square error in a change, were: density 3% high and 9% (31 cases); Young's modulus 9% low and 17% (58 cases, and 2 with no value). Over amorphous materials of all sorts, they were 1% high and 2% for 50 bond lengths, and 1% high and 13% for 53 coordination numbers. No formation energy or thermal conductivity was compared. Magnetisations were compared almost only for alloys rich in Fe, Co and Ni. The spins start parallel, so a dilute alloy can keep a moment here and really be no ferromagnet, as Co₄₅Y₅₅ did, with 0.12 T.", "properties": {"density": {"bar": "missed, with an error in a change of 9%, against a bar of 5.5% and 80% for predicting no change", "least_change_taken_as_resolved": "10%"}, "Young's modulus": {"bar": "missed, with an error in a change of 17% (20% among films), against a bar of 11% and 81% for predicting no change", "least_change_taken_as_resolved": "22%"}}}, "known_limit": "The mean bond length averages each kind of bond's median length, by their numbers. So it isn't a true mean, and can't show a tail of long bonds.", "atoms_in_the_cell": {"N": 16, "W": 61, "Zr": 21}, "density_g_per_cm3": 14.143, "youngs_modulus_gpa": null, "mean_coordination": 11.469, "mean_bond_length_angstrom": 2.841, "formation_energy_ev_per_atom": -0.045, "bulk_modulus_gpa": null, "shear_modulus_gpa": null, "failures": [], "structure_from_the_learned_potential": {"cubic_cell_side_angstrom": 11.614, "positions_angstrom": {"N": [[6.51, 2.955, 10.814], [0.328, 4.612, 1.699], [1.171, 6.435, 7.855], [2.473, 3.437, 10.004], [10.033, 1.405, 6.048], [9.242, 3.834, 1.576], [8.613, 9.162, 4.413], [7.209, 7.191, 7.703], [10.847, 1.411, 9.094], [7.835, 10.931, 6.496], [7.622, 7.457, 2.19], [2.295, 7.237, 11.5], [1.782, 6.332, 3.533], [3.947, 5.916, 9.756], [5.389, 0.075, 4.763], [7.633, 1.851, 4.616]], "W": [[10.998, 2.231, 4.408], [3.829, 10.453, 8.95], [11.5, 9.985, 6.833], [5.634, 3.307, 1.209], [10.188, 4.933, 3.144], [10.052, 0.664, 10.864], [6.797, 10.669, 8.391], [8.255, 9.562, 2.367], [8.104, 8.035, 9.31], [1.562, 1.349, 2.738], [1.186, 8.964, 10.963], [4.683, 7.284, 4.953], [6.775, 1.141, 6.298], [8.307, 0.398, 1.327], [5.663, 7.944, 2.555], [3.436, 8.472, 1.185], [0.823, 11.089, 4.678], [1.845, 2.167, 5.227], [10.799, 7.009, 8.18], [7.228, 2.394, 8.794], [4.704, 10.779, 6.474], [2.375, 0.221, 7.023], [6.674, 6.077, 6.187], [10.214, 9.585, 9.163], [0.056, 1.596, 7.19], [10.679, 0.062, 2.499], [8.179, 7.02, 4.204], [3.327, 10.684, 11.492], [4.375, 1.8, 5.613], [5.88, 6.396, 9.155], [1.172, 4.355, 3.626], [7.411, 7.549, 0.127], [3.505, 7.929, 9.948], [1.079, 0.504, 0.359], [1.279, 10.027, 1.973], [8.306, 2.758, 0.088], [8.589, 2.426, 2.989], [6.103, 0.919, 3.037], [1.472, 8.499, 8.242], [5.63, 3.829, 7.203], [2.529, 8.216, 3.573], [3.533, 4.47, 5.468], [9.892, 5.808, 5.663], [8.635, 5.491, 8.157], [2.774, 9.187, 6.068], [0.586, 2.7, 9.961], [3.707, 2.873, 3.286], [3.727, 5.616, 3.011], [2.972, 1.326, 10.113], [5.656, 9.143, 10.534], [3.999, 1.245, 1.247], [9.636, 7.296, 1.697], [2.717, 2.991, 7.802], [5.828, 10.338, 1.381], [8.13, 10.22, 10.914], [7.362, 4.941, 10.55], [10.391, 7.551, 10.761], [5.449, 8.5, 7.57], [4.821, 1.31, 8.241], [9.67, 3.194, 9.309], [10.523, 9.765, 0.702]], "Zr": [[2.266, 3.62, 0.755], [4.629, 3.776, 9.972], [0.735, 11.311, 9.349], [10.424, 4.983, 11.569], [6.248, 3.783, 4.288], [7.541, 5.189, 1.878], [0.952, 6.709, 1.523], [6.509, 9.75, 4.681], [4.67, 6.066, 0.315], [9.254, 0.391, 7.913], [3.595, 11.013, 3.587], [1.631, 5.675, 9.903], [9.127, 11.469, 4.814], [8.763, 3.225, 6.215], [5.972, 0.722, 10.873], [3.447, 6.218, 7.524], [10.747, 8.785, 3.856], [0.413, 4.422, 6.97], [11.058, 2.615, 1.354], [8.665, 8.72, 6.62], [1.079, 6.869, 5.572]]}}, "structure_relaxed_by_dft": {"cubic_cell_side_angstrom": 11.617, "positions_angstrom": {"N": [[6.519, 2.958, 10.826], [0.385, 4.576, 1.648], [1.164, 6.466, 7.856], [2.474, 3.409, 9.974], [10.026, 1.421, 6.047], [9.279, 3.871, 1.58], [8.615, 9.2, 4.361], [7.214, 7.224, 7.689], [10.814, 1.395, 9.104], [7.819, 10.883, 6.479], [7.677, 7.514, 2.174], [2.292, 7.168, 11.481], [1.793, 6.297, 3.561], [3.983, 5.885, 9.746], [5.328, 0.083, 4.774], [7.621, 1.876, 4.617]], "W": [[11.006, 2.288, 4.423], [3.844, 10.47, 8.946], [11.576, 10.022, 6.811], [5.711, 3.146, 1.36], [10.236, 4.887, 3.194], [9.988, 0.723, 10.868], [6.784, 10.657, 8.367], [8.255, 9.583, 2.327], [8.086, 8.081, 9.298], [1.636, 1.343, 2.757], [1.121, 8.877, 10.921], [4.73, 7.318, 4.947], [6.736, 1.099, 6.296], [8.273, 0.445, 1.331], [5.656, 7.981, 2.498], [3.406, 8.431, 1.143], [0.788, 11.267, 4.67], [1.84, 2.207, 5.258], [10.824, 7.101, 8.266], [7.221, 2.368, 8.811], [4.608, 10.727, 6.443], [2.368, 0.21, 7.054], [6.673, 6.08, 6.208], [10.182, 9.563, 9.208], [0.045, 1.628, 7.217], [10.675, 0.125, 2.523], [8.154, 7.002, 4.213], [3.293, 10.626, 11.465], [4.338, 1.798, 5.629], [5.928, 6.366, 9.151], [1.218, 4.31, 3.553], [7.409, 7.505, 0.116], [3.521, 7.886, 9.935], [1.059, 0.462, 0.389], [1.309, 10.011, 1.978], [8.318, 2.761, 0.131], [8.602, 2.464, 2.993], [6.154, 0.963, 3.079], [1.532, 8.56, 8.231], [5.645, 3.815, 7.267], [2.559, 8.171, 3.548], [3.58, 4.48, 5.517], [9.802, 5.788, 5.682], [8.705, 5.532, 8.149], [2.713, 9.13, 5.956], [0.575, 2.646, 9.984], [3.752, 2.962, 3.276], [3.742, 5.677, 3.059], [2.968, 1.317, 10.145], [5.642, 9.115, 10.56], [3.968, 1.166, 1.207], [9.723, 7.393, 1.731], [2.722, 3.012, 7.788], [5.8, 10.336, 1.382], [8.076, 10.342, 10.855], [7.377, 4.92, 10.55], [10.329, 7.471, 10.83], [5.412, 8.495, 7.618], [4.828, 1.282, 8.228], [9.625, 3.202, 9.241], [10.553, 9.797, 0.691]], "Zr": [[2.248, 3.552, 0.697], [4.638, 3.768, 10.018], [0.716, 11.277, 9.379], [10.504, 4.917, 11.491], [6.293, 3.8, 4.322], [7.588, 5.24, 1.905], [0.932, 6.652, 1.518], [6.513, 9.799, 4.659], [4.664, 6.067, 0.341], [9.265, 0.344, 7.889], [3.687, 10.913, 3.518], [1.673, 5.614, 9.881], [9.053, 11.56, 4.787], [8.741, 3.185, 6.272], [5.959, 0.733, 10.889], [3.441, 6.239, 7.51], [10.762, 8.977, 3.877], [0.338, 4.457, 7.039], [11.067, 2.604, 1.365], [8.711, 8.712, 6.566], [0.948, 6.889, 5.569]]}}, "notes_on_the_results": {"why_null": "Values of youngs_modulus_gpa, bulk_modulus_gpa and shear_modulus_gpa that aren't known to be sound are left out."}, "run_times": ["melt and quench on the learned potential PET-MAD-S 1.6 (with VASP's single points, to correct its pressure), 6 runs (98 to 105 atoms): 6,667 to 9,779 s each on 4 vCPUs (AMD EPYC).", "r²SCAN relaxation in VASP, 6 runs (98 to 105 atoms): 2,649 to 4,562 s each on 16 vCPUs (AMD EPYC, Intel Xeon).", "r²SCAN elastic constants in VASP, 6 runs (98 to 105 atoms): 1,259 to 4,164 s each on 16 vCPUs (AMD EPYC, Intel Xeon)."]}